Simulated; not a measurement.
{"reaction": "PMe3 + NH3 → PMe2(NH2) + CH4", "what": "Exchange of Me in trimethylphosphine with NH3, in the gas", "ligands": {"Me": "methyl", "NH2": "amido"}, "about": "Each species is calculated as one uncharged molecule in vacuum, in its lowest form found, whatever its form in a real solid, liquid or vapour. Molecules are chosen to fill series, and some have never been made.", "series": ["Exchange of Me in MMe3 with NH3, in the gas", "Exchange of X in PX3 with NH3, in the gas", "Exchange of Me in PMe3 with a co-reactant, in the gas"], "method": {"program": "The DFT code, in Gaussian basis sets, with all electrons and scalar relativity (X2C).", "structures": "Shapes, conformers and spins were searched with the learned potential OrbMol-v2. The lowest few of each spin were then relaxed in PBE0-D3(BJ), which also gave the harmonic vibrations. That used x2c-TZVPPall on C and H, and the energies' basis on other atoms.", "energies": "Single points on those structures, each with a search for lower electronic states, in x2c-TZVPPall (quadruple zeta from K on) with added diffuse functions, and with no counterpoise correction. Open shells are unrestricted, and so is a singlet where that lowers it. Each species has the spin that is lowest in ωB97M-V, which is the main method. ωB97M(2) is a double hybrid.", "CCSD(T)": "On restricted Hartree–Fock orbitals, in x2c-TZVPPall, plus MP2's change on going to x2c-QZVPPall with added diffuse functions. Hf to Hg instead have cc-pwCVTZ-PP and cc-pwCVQZ-PP, with core potentials. The valence is correlated, with any shells just under it, and the rest is frozen. It isn't extrapolated to a complete basis.", "thermal_terms": "An ideal gas at 1 bar, of rigid rotors with PBE0-D3(BJ)'s unscaled harmonic vibrations. The entropy of modes under about 100 cm⁻¹ is damped by Grimme's formula. Only one conformer counts, so entropies and free energies of floppy molecules are rough. All the methods share these terms, and the spin–orbit shift.", "charges_and_bond_orders": "Intrinsic charges and spin populations come from the DFT code's own form of intrinsic atomic orbitals, and bond orders are Wiberg–Mayer indices in similar orbitals.", "spin_orbit_coupling": "Only degenerate radicals' first-order lowering is counted, from their PBE0 orbitals, or for a free atom from the DFT code's built-in PBE atom."}, "check_against_measurements": "This reaction counts as unchecked, as the check had too few cases like it. On 30 measured exchange enthalpies (nearly all the mean, per ligand, of replacing all of a centre's halides, methyls or hydrides with HF or water), ωB97M-V is off by a mean of 5 kJ/mol (11%), and passes the marks that were set beforehand.", "check_of_the_search": "Of 139 random reactions that were searched again, with 2.5 times the effort and other random starts, 0 of 263 species and 2 of 32 saddles came out over 4 kJ/mol lower. The largest fall in a barrier was 41 kJ/mol (13%). The reaction enthalpies moved by a mean of 0.1 kJ/mol (0.04%). That leaves out 1 whose repeat hadn't ended.", "products_less_reactants": {"enthalpy_at_298_K_kJ_per_mol": {"ωB97M-V": -22.7, "PBE0-D3(BJ)": -18.9, "r²SCAN-D4": -21.7, "ωB97M(2)": -21.8, "CCSD(T)": -20.0}, "agreement": "The 5 values agree on its sign. They span 4 kJ/mol, or 17% of ωB97M-V's.", "its_parts_kJ_per_mol": {"ωB97M-V electronic energy": -20.7, "spin–orbit shift": 0.0, "PBE0-D3(BJ) zero-point energy": -1.7, "heating to 298 K": -0.2}, "PBE0-D3(BJ)_entropy_at_298_K_J_per_mol_K": 6, "ωB97M-V_Gibbs_energy_at_1_bar_kJ_per_mol": {"298 K": -24, "500 K": -26, "700 K": -27}, "D3(BJ)_dispersion's_part_of_PBE0's_value_kJ_per_mol": 1.4}, "barrier": {"path": "One step, in the reactant's spin, in which one molecule of the co-reactant binds to the centre, and passes a hydrogen to the leaving ligand's donor atom. No other mechanism was searched, and one may be faster. Any complex of the two reactants isn't calculated here. Where a Lewis acid meets a base such as NH3 or H2O, the barrier from their complex can be higher by 100 kJ/mol or more.", "search": "It's the lowest found in 16 tries with the learned potential OrbMol-v2, refined in PBE0-D3(BJ). Only the potential's own saddle, which lies close by, was followed downhill to both sides.", "check_against_measurements": "This kind of step is unchecked, as the check had no such case. A check on 9 measured activation energies (of β-hydride elimination from alkyls of B, Al and Ga, and of the decay of SiH4, Si2H6 and GeH4) missed its marks, as only 5 gave a saddle in PBE0. With ωB97M-V added for such saddles, 9 of the same cases give one, and ωB97M-V is off by a mean of 10 kJ/mol (6.3%), and most on Si2H6, whose saddle lies under its products. Its changes between like molecules are 83% off, and too few are clear for a verdict.", "from_the_separate_reactants_to_the_saddle_without_tunnelling": {"enthalpy_at_298_K_kJ_per_mol": {"ωB97M-V": 284.5, "PBE0-D3(BJ)": 273.7, "r²SCAN-D4": 271.5, "ωB97M(2)": 290.0, "CCSD(T)": 289.7}, "agreement": "The 5 values agree on its sign. They span 19 kJ/mol, or 7% of ωB97M-V's.", "its_parts_kJ_per_mol": {"ωB97M-V electronic energy": 290.4, "spin–orbit shift": 0.0, "PBE0-D3(BJ) zero-point energy": -2.0, "heating to 298 K": -3.9}, "PBE0-D3(BJ)_entropy_at_298_K_J_per_mol_K": -134, "ωB97M-V_Gibbs_energy_at_1_bar_kJ_per_mol": {"298 K": 324, "500 K": 352, "700 K": 378}, "D3(BJ)_dispersion's_part_of_PBE0's_value_kJ_per_mol": -9.5}, "saddle_in_PBE0-D3(BJ)": {"imaginary_wavenumber_cm⁻¹": 462, "breaking": [{"bond": "N–H", "length_Å": 1.06, "order": 0.71}, {"bond": "P–C", "length_Å": 2.398, "order": 0.39}], "forming": [{"bond": "C–H", "length_Å": 1.82, "order": 0.13}, {"bond": "P–N", "length_Å": 1.89, "order": 0.63}], "moving_hydrogen's_intrinsic_charge_e": 0.34, "centre's_intrinsic_charge_e": 0.7, "atoms_Å": "P 0.000 0.000 0.000; C -0.733 -0.273 1.660; H -1.734 -0.709 1.595; H -0.107 -0.946 2.239; H -0.828 0.691 2.166; C 0.777 -2.263 0.157; H 1.506 -1.973 0.919; H 1.359 -2.570 -0.723; H 0.259 -3.156 0.542; C -1.073 1.551 -0.340; H -2.140 1.477 -0.097; H -0.976 1.859 -1.386; H -0.650 2.356 0.266; N -1.186 -0.964 -1.112; H -0.684 -1.860 -0.850; H -2.159 -0.928 -0.829; H -1.105 -0.711 -2.092"}}, "rates": {"method": "Transition-state theory for this one path, with no tunnelling or recrossing, for a free precursor molecule in 100 Pa of the co-reactant. It's capped where the step or its reverse would outrun the collisions of hard spheres 5 Å across. Where the two bind by over about 90 kJ/mol, most of the precursor can be held as their complex, and reacts more slowly than this. It's the forward rate alone, in the high-pressure limit, so a small molecule at a reactor's pressure can be far slower, and a surface far faster. The rates aren't checked against measurements, and an error of 10 kJ/mol changes one 8-fold at 300 °C. The methods share their entropies, whose error can be tenfold too, and isn't in the spread.", "200 °C": {"log10_of_the_rate_per_s": {"ωB97M-V": -28.4, "PBE0-D3(BJ)": -27.2, "r²SCAN-D4": -27.0, "ωB97M(2)": -29.0, "CCSD(T)": -29.0}, "spread_across_methods_in_powers_of_ten": 2.0, "in_ωB97M-V": {"set_by": "the saddle", "ΔH_kJ_per_mol": 286, "log10_of_the_prefactor_of_exp(−ΔH/RT)_per_s": 3.1}}, "300 °C": {"log10_of_the_rate_per_s": {"ωB97M-V": -22.9, "PBE0-D3(BJ)": -21.9, "r²SCAN-D4": -21.7, "ωB97M(2)": -23.4, "CCSD(T)": -23.3}, "spread_across_methods_in_powers_of_ten": 1.7, "in_ωB97M-V": {"set_by": "the saddle", "ΔH_kJ_per_mol": 287, "log10_of_the_prefactor_of_exp(−ΔH/RT)_per_s": 3.3}}, "400 °C": {"log10_of_the_rate_per_s": {"ωB97M-V": -18.9, "PBE0-D3(BJ)": -18.1, "r²SCAN-D4": -17.9, "ωB97M(2)": -19.3, "CCSD(T)": -19.3}, "spread_across_methods_in_powers_of_ten": 1.4, "in_ωB97M-V": {"set_by": "the saddle", "ΔH_kJ_per_mol": 288, "log10_of_the_prefactor_of_exp(−ΔH/RT)_per_s": 3.4}}}, "species": [{"species": "PMe3", "name": "trimethylphosphine", "formula": "C3H9P", "spin": "singlet", "starts_relaxed": {"by the learned potential": 16, "by DFT, until clearly higher": 1}, "in_PBE0-D3(BJ)": {"bonds_to_the_centre": [{"ligand": "Me", "count": 3, "distances_Å": {"P–C": 1.839}, "bond_order": 0.98, "relaxed_force_constant_N_per_m": 291, "ligand's_intrinsic_charge_e": -0.19}], "angles_degrees": {"C–P–C": [99]}, "centre's_charge_e": {"intrinsic": 0.57, "Bader": 1.55}, "dipole_moment_D": 1.29, "highest_filled_level_eV": -6.33, "orbital_gap_eV": 6.17, "zero_point_energy_kJ_per_mol": 295.4, "entropy_at_298_K_J_per_mol_K": 315, "strongest_harmonic_infrared_bands_[cm⁻¹,km/mol]": [[723, 26], [954, 42], [967, 25], [3033, 59], [3121, 37]], "atoms_Å": "P 0.000 0.000 0.000; C 0.616 0.186 1.723; H -0.046 -0.291 2.451; H 1.610 -0.257 1.805; H 0.703 1.247 1.966; C -0.290 -1.816 -0.016; H -0.885 -2.146 0.840; H 0.669 -2.338 -0.003; H -0.807 -2.094 -0.936; C -1.731 0.574 0.240; H -2.220 0.068 1.077; H -2.305 0.390 -0.669; H -1.736 1.649 0.425"}}, {"species": "NH3", "name": "ammonia", "formula": "H3N", "smiles": "N", "spin": "singlet"}, {"species": "PMe2(NH2)", "name": "aminodimethylphosphine", "formula": "C2H8NP", "spin": "singlet", "starts_relaxed": {"by the learned potential": 24, "by DFT, until clearly higher": 1}, "in_PBE0-D3(BJ)": {"bonds_to_the_centre": [{"ligand": "Me", "count": 2, "distances_Å": {"P–C": 1.833}, "bond_order": 0.96, "relaxed_force_constant_N_per_m": 295, "ligand's_intrinsic_charge_e": -0.2}, {"ligand": "NH2", "count": 1, "distances_Å": {"P–N": 1.705}, "bond_order": 0.95, "relaxed_force_constant_N_per_m": 343, "ligand's_intrinsic_charge_e": -0.3}], "angles_degrees": {"C–P–C": [98], "C–P–N": [99, 104]}, "centre's_charge_e": {"intrinsic": 0.72, "Bader": 1.78}, "dipole_moment_D": 1.66, "highest_filled_level_eV": -6.45, "orbital_gap_eV": 6.21, "zero_point_energy_kJ_per_mol": 266.8, "entropy_at_298_K_J_per_mol_K": 327, "strongest_harmonic_infrared_bands_[cm⁻¹,km/mol]": [[484, 168], [870, 41], [1593, 29], [3032, 34], [3680, 29]], "atoms_Å": "P 0.000 0.000 0.000; C 0.014 1.319 -1.273; H -0.618 2.146 -0.945; H 1.023 1.700 -1.456; H -0.389 0.923 -2.205; C 0.873 0.919 1.336; H 1.815 1.353 0.987; H 1.079 0.245 2.169; H 0.234 1.724 1.705; N 1.200 -1.024 -0.645; H 2.153 -0.689 -0.693; H 1.165 -1.976 -0.319"}}, {"species": "CH4", "name": "methane", "formula": "CH4", "smiles": "C", "spin": "singlet"}], "run_times": ["search over shapes, conformers and spins, with the learned potential OrbMol-v2, 4 runs (4 to 13 atoms): 11 to 27 s each on 4 vCPUs (AMD EPYC).", "PBE0-D3(BJ) relaxations and vibrations, in the DFT code, 4 runs (4 to 13 atoms): 7 to 74 s each on 4 vCPUs (AMD EPYC).", "single points in four functionals, with PBE0's charges and bond orders, in the DFT code, 4 runs (4 to 13 atoms): 14 to 81 s each on 4 vCPUs (AMD EPYC).", "CCSD(T) in a triple-zeta basis, and MP2 in a quadruple-zeta one, in the DFT code, 2 runs (13 to 17 atoms): 27 to 65 s each on 16 vCPUs (AMD EPYC).", "CCSD(T) in a triple-zeta basis, and MP2 in a quadruple-zeta one, in the DFT code, 2 runs (4 to 5 atoms): 3 to 5 s each on 4 vCPUs (AMD EPYC).", "CCSD(T) in a triple-zeta basis, and MP2 in a quadruple-zeta one, in the DFT code (12 atoms): 37 s on 8 vCPUs (AMD EPYC).", "search for the saddle point, with the learned potential OrbMol-v2 (17 atoms): 217 s on 4 vCPUs (AMD EPYC).", "PBE0-D3(BJ) saddle search and vibrations, in the DFT code (17 atoms): 56 s on 8 vCPUs (AMD EPYC).", "single points in four functionals, with PBE0's charges and bond orders, in the DFT code (17 atoms): 57 s on 8 vCPUs (AMD EPYC)."]}